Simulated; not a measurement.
{"formula": "KLiO", "space_group": "Pnma", "property": "band gap", "method": {"name": "HSE06, without phonons or spin–orbit coupling, but for the values that name the coupling", "program": "dft", "known_error": "In our tests on four oxides of alkali or alkaline-earth metals to which it gave over 4 eV, HSE06 was 1.0 to 1.7 eV narrower than the measured band gap."}, "notes": ["HSE06's band edges were sought on its k-mesh, at points where the ground state's bands lie at or near their edges, and where its own levels pointed to a narrower gap. So a place that symmetry doesn't fix is usually taken from those bands, and is only rough.", "Coordinates of k are in the reciprocal axes of the conventional cell.", "In hindsight, the tests on four oxides probably overstate HSE06's error by about a fifth, since for Li₂O and CaO they set its indirect gap against a measured one that is probably direct. With its direct gaps for those two, HSE06 is about 0.8 to 1.35 eV too narrow."], "values": {"band_gap_eV": 4.19, "gap_type": "indirect, but nearly direct", "valence_top_at": "near k = (0, 0.13, 0)", "conduction_bottom_at": "Γ", "least_direct_gap_eV": 4.21, "least_direct_gap_at": "Γ", "band_gap_with_spin_orbit_eV": 4.19}, "structure": {"cell": {"a": 6.255, "b": 3.433, "c": 8.334}, "sites": [["K", "4c", -0.0001, 0.25, 0.1798], ["Li", "4c", 0.3917, 0.25, 0.9972], ["O", "4c", 0.1932, 0.25, 0.5563]], "relaxed_in": "r²SCAN", "starting_structure": "a calculated one from the Open Quantum Materials Database"}, "ground_state": {"method": "r²SCAN", "program": "dft", "energy_above_hull_meV_per_atom": 11, "band_gap_eV": 3.3, "magnetic_order": "none"}, "notes_on_the_results": {"notes": ["At their nearest, the two edges' k-points lie 0.24 Å⁻¹ apart.", "Spin–orbit coupling doesn't change the gap in r²SCAN on this structure, and so is taken not to change HSE06's."]}, "run_times": {"this_property": ["HSE06 single point with band energies (12 atoms, 32 k-points, bands at 1 k-point): 8 s on 16 vCPUs (Intel Xeon).", "r²SCAN+SOC single point with band energies (12 atoms, 60 k-points, with a search for the band edges over many further k-points): 10 s on 16 vCPUs (Intel Xeon).", "Together these used 4.8 vCPU-minutes.", "Of these, the runs added for a study of the band edges with spin–orbit coupling (methods run: r²SCAN+SOC) used 2.7 vCPU-minutes.", "A calculation may also rest on runs that weren't added for it."]}}